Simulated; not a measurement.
{"formula": "Ca5Mg4In", "space_group": "P4/mmm", "property": "orbital make-up of the electronic states", "method": {"name": "r²SCAN, with Löwdin's projections of the states", "program": "our DFT code", "known_error": "In our tests on 61 crystals, our DFT code and VASP agreed within 0.05 eV on a centre and 1 point on a share nine times in ten, but another choice of orbitals often changes a share by 10 to 60% of itself, and typically moves a centre by 0.1 eV, or by 0.3 for an early metal's d and 0.7 for a metal's p."}, "notes": ["Our DFT code projects the states on free atoms' orbitals, made orthogonal by Löwdin's method, and our own script averages over energy, so counts and shares are approximate.", "A shell's centre is the mean energy of the middle 80% of its filled states, over all its element's atoms, and its marks are the means around their 10% and 90% points. Its count includes its share of the bonds, so a formally empty shell has one too.", "Energies are from the Fermi level, and states are counted down to −17 eV. A shell may have gaps between its marks, so its centre is a mean and needn't be a level. Weight in a distant band can pull a mark far out, and the centre too.", "Densities of states are of both spins, and are converged to about 5%, except beside narrow peaks and in dips. Those at the Fermi level are averaged over about 0.1 eV, so beside a steep edge they take in its tail.", "The rest of the states lies in shells that aren't named, such as most elements' outer s, or in no orbital, as between the atoms. Most metals' empty p shells aren't projected on, so their neighbours' counts and shares take in part of that weight.", "The empty d shell of Ca is projected on for the shares, and not for the counts.", "The d shell of Ca is wide enough to take in part of the neighbours' states, so its weight at the Fermi level can be too high.", "These states are calculated without spin–orbit coupling, which would split In 5p."], "structure": {"cell": {"a": 3.933, "c": 19.782}, "sites": [["Ca", "1a", 0, 0, 0], ["Ca", "2g", 0, 0, 0.2033], ["Ca", "2g", 0, 0, 0.4061], ["Mg", "2h", 0.5, 0.5, 0.1014], ["Mg", "2h", 0.5, 0.5, 0.3042], ["In", "1d", 0.5, 0.5, 0.5]], "relaxed_in": "r²SCAN", "starting_structure": "a calculated one from the Alexandria database"}, "values": {"filled_shells": {"In 5s": {"electrons_per_atom": 1.7, "centre_eV": -5.13, "lower_mark_eV": -6.5, "upper_mark_eV": -2.2}, "In 5p": {"electrons_per_atom": 3.1, "centre_eV": -1.39, "lower_mark_eV": -3.5, "upper_mark_eV": -0.3}}, "states_at_the_fermi_level_per_eV_per_atom": 0.72, "mean_states_per_eV_per_atom_in_ranges_from_the_fermi_level": {"−1.5 to 0 eV": 0.61, "−0.3 to 0 eV": 0.74, "0 to 0.3 eV": 0.67, "0 to 1.5 eV": 0.59}, "shares_at_the_fermi_level_percent": {"Ca 3d": 52, "In 5p": 8, "In 5s": 1, "the rest": 39}, "states_at_the_fermi_level_per_eV_per_atom_of_its_element": {"Ca 3d": 0.74, "In 5s": 0.04, "In 5p": 0.61}}, "ground_state": {"method": "r²SCAN", "program": "our DFT code", "energy_above_hull_meV_per_atom": 47, "magnetic_order": "none"}, "notes_on_the_results": {"notes": ["Within 1.5 eV of the Fermi level the density of states, per eV and atom and averaged over about 0.1 eV, is highest (0.80) at −0.35 eV. Within 1.5 eV of the Fermi level it is lowest (0.41) at the lower end of that range."]}, "run_times": {"this_property": ["Our DFT code, r²SCAN single point with density of states, 2 runs (10 atoms, 243 k-points, 1,156-point k-mesh for the density of states): 16 to 18 s each on 16 vCPUs (AMD EPYC).", "Of these, the runs added for the analysis of the shells (methods run: r²SCAN) used 4.8 vCPU-minutes.", "Of these, the runs added for the analysis of the Fermi level (methods run: r²SCAN) used 4.3 vCPU-minutes.", "A calculation may also rest on runs that weren't added for it."]}}